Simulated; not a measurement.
{"formula": "Cu5ZnAl", "space_group": "Cmcm", "property": "Bader charges", "method": {"name": "r²SCAN, with Bader's analysis of the density", "program": "our DFT code", "known_error": "In our tests on over 100 crystals, our DFT code's and VASP's mean charges of an element differed by 0.01 e in the median, and by about 0.3 e at most, in perchlorates, where our DFT code's match a calculation with all the electrons."}, "notes": ["Sites are numbered by element in the order of the structure's list, and are given only where an element's atoms differ by 0.05 e or more.", "A Bader charge is not an oxidation state: in a salt it's usually smaller, and in an alloy it also counts how the atoms share the space.", "Our own script averages the atoms' charges, and gives any maximum of the density on a bond between two like atoms of a non-metal or metalloid to those atoms.", "Electrons between the atoms, as in an electride, count as an atom's unless the density has a maximum there."], "structure": {"cell": {"a": 7.238, "b": 5.077, "c": 9.74}, "sites": [["Cu", "4c", 0, 0.0971, 0.25], ["Cu", "16h", 0.2189, 0.356, 0.1153], ["Zn", "4c", 0, 0.6301, 0.25], ["Al", "4a", 0, 0, 0]], "relaxed_in": "r²SCAN", "starting_structure": "a calculated one from the Alexandria database"}, "values": {"mean_charges_e": {"Cu": -0.37, "Zn": 0.2, "Al": 1.67}, "charges_of_unlike_sites_e": {"Cu1": -0.54, "Cu2": -0.33}, "mean_basin_volumes_Å3": {"Cu": 13.8, "Zn": 12.8, "Al": 7.4}}, "ground_state": {"method": "r²SCAN", "program": "our DFT code", "energy_above_hull_meV_per_atom": 96, "magnetic_order": "none"}, "run_times": {"this_property": ["Our DFT code, r²SCAN single point with Bader charges (14 atoms, 512 k-points): 30 s on 16 vCPUs (Intel Xeon)."]}}